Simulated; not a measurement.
{"formula": "YbAl2Cl8", "space_group": "I4_1/acd", "property": "electric field gradients and quadrupole couplings", "method": {"name": "r²SCAN+rVV10", "program": "dft", "known_error": "In our tests on 74 crystals, 83 quadrupole couplings of various elements lay typically 10% from the measured ones, and within 25% four times in five, though small ones can be far off."}, "notes": ["The gradients are for atoms at rest. Vzz is the tensor's principal value of largest size. A coupling is the size of eQVzz/h, for the isotope's tabulated quadrupole moment Q (Stone, IAEA, INDC(NDS)-0833, 2021). A site's number counts its element's sites in the structure's order.", "Spin–orbit coupling is left out, which can move the gradients at and beside Yb. In our tests it moved some heavy elements' by next to nothing, and Bi's in Bi₂Se₃ by over half.", "The remaining notes are on the crystal's structure and ground state.", "A real form can lie above another if it is made at high pressure or temperature. DFT can also misrank two forms, as r²SCAN puts rutile above anatase, and hcp Co above bcc.", "r²SCAN binds trivalent Yb too weakly, by about 0.6 eV for each Yb atom beyond its usual error, and divalent YbCl₂ by 0.4, in our tests against measurement.", "r²SCAN puts ytterbium's filled 4f states too high, so the real gap may be much wider than r²SCAN's.", "With spin–orbit coupling a gap in r²SCAN+rVV10 is usually too narrow, so it needn't be nearer the real one than the gap without."], "caution": "The crystal's structure or ground state is in some doubt; see the notes after the results.", "values": {"sites": {"Yb": {"Vzz_1e21_V_per_m2": 9.72, "asymmetry": 0.0}, "Al": {"Vzz_1e21_V_per_m2": -1.06, "asymmetry": 0.5, "isotope": "27Al", "quadrupole_coupling_size_MHz": 3.75, "highest_NQR_line_MHz": 1.08}, "Cl1": {"Vzz_1e21_V_per_m2": 9.94, "asymmetry": 0.42, "Vzz_axis": "towards a neighbouring Al", "isotope": "35Cl", "quadrupole_coupling_size_MHz": 19.6, "highest_NQR_line_MHz": 10.1}, "Cl2": {"Vzz_1e21_V_per_m2": 10.9, "asymmetry": 0.5, "Vzz_axis": "at right angles to c (towards a neighbouring Al)", "isotope": "35Cl", "quadrupole_coupling_size_MHz": 21.5, "highest_NQR_line_MHz": 11.2}}}, "structure": {"origin_choice": 2, "cell": {"a": 11.254, "c": 19.434}, "sites": [["Yb", "8a", 0, 0.25, 0.375], ["Al", "16e", 0.0243, 0, 0.25], ["Cl", "32g", 0.0873, 0.0281, 0.8385], ["Cl", "32g", 0.0906, 0.1231, 0.0055]], "relaxed_in": "r²SCAN+rVV10", "starting_structure": "a calculated one from the Materials Project"}, "ground_state": {"method": "r²SCAN+rVV10", "program": "dft", "energy_above_hull_meV_per_atom": 28, "magnetic_order": "none"}, "notes_on_the_results": {"notes": ["By Löwdin's projections, Cl1's p orbital along the axis of Vzz holds 1.69 electrons, and the two across it 1.86 each on average; Cl2's p orbital along the axis of Vzz holds 1.69 electrons, and the two across it 1.88 each on average. These counts move charge from anions to cations, so they compare only between sites with like neighbours, and to about 0.03 electron. In our tests an imbalance of under 0.2 electron followed the gradient poorly.", "The remaining notes are on the crystal's structure and ground state.", "Another structure of this formula, one built by analogy with a form of EuAl₂Cl₈, in space group P2/c, lies 9 meV per atom below the crystal.", "The ground state's band edges weren't searched for again with spin–orbit coupling, so its gap with that may be too wide."]}, "run_times": {"this_property": ["r²SCAN+rVV10 single point with electric field gradients (44 atoms, 32 k-points): 29 s on 16 vCPUs (AMD EPYC).", "r²SCAN+rVV10 single point (44 atoms, 32 k-points): 37 s on 16 vCPUs (AMD EPYC).", "Together these used 18 vCPU-minutes."]}}